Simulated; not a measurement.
{"material": "amorphous SiO₂/largely crystalline HfO₂ with an oxide layer of 75% Pb and 25% V", "family": "dipole layers between amorphous silica and largely crystalline hafnia", "design": {"dopant": "Pb", "codopant": "V", "share": 25}, "added_cations_1e14_per_cm2": {"Pb": 5.44, "V": 1.81}, "method": "Learned potentials made this structure. NEP89 quenched the two films, and PET-MAD relaxed them, and then, with every mass set to 25 u, melted the middle of the stack at 5000 K, held it at 3200 K for 4.5 ps, cooled it to 1400 K in 9 ps and then to 100 K, and relaxed it. r²SCAN at 500 eV (PAW, Γ point, dipole correction) then relaxed it for up to 12 steps, towards 0.12 eV/Å. Atoms tagged 0 stayed where the potentials put them, and those tagged 2 moved as one body. The undoped stacks' and crystalline oxides' values were calculated beforehand in the DFT code, with the same PAW files. A threshold shift is the vacuum step of a blank, which is the same stack with a layer of HfO₂, less this stack's.", "check_against_measurements": "This method missed its check: for six elements, differences between mean shifts were 0.32 V off, where 0.25 was allowed and predicting no change gives 0.44. That supports a large change's direction, and not its size. The other quantities are unchecked. No measured shift was compared for Pb. No measured shift was compared for V.", "limits": "There is no silicon channel, gate metal or fixed charge, and the layer was put at the interface by hand. The potentials have no explicit long-range electrostatics. PET-MAD's energies favour large dipoles more than r²SCAN's do, so it probably exaggerates differences between layers. The slab's free faces can set its gap. The melt's height is fixed by an assumed volume for each oxide, which the added thickness mostly repeats.", "note": "This is one small glass. Its step scatters from glass to glass by 0.6 to 1.2 V, depending on the layer, so only the mean of many is a prediction. A state's shares are as the DFT code divides it among the atoms, and another division would give other shares.", "zero_of_the_shifts": "The blank only adds HfO₂ to HfO₂, which should shift nothing, yet its vacuum step lies 0.26 ± 0.05 V from that of the stack with no layer, for an unknown cause. So the zero of these shifts is unsure by about that much, and those from the blank were mostly more negative than the measured ones.", "threshold_shift_of_all_cells_V": {"mean": -0.784, "standard_error": 0.07, "cells": 127, "mean_from_the_stack_with_no_layer": -0.523}, "r2SCAN": {"vacuum_step_hafnia_less_silica_eV": -0.064, "slab_gap_eV": 2.793, "highest_filled_state_shares": {"Si": 0.0, "O": 0.95, "Hf": 0.04, "Pb": 0.0, "V": 0.0}, "lowest_empty_state_shares": {"Si": 0.0, "O": 0.29, "Hf": 0.04, "Pb": 0.11, "V": 0.56}, "threshold_shift_V": -2.078, "largest_force_left_eV_per_angstrom": 0.05, "dopants": {"Pb": {"effective_coordination_number": 3.81, "oxygen_bond_angstrom": 2.396, "share_of_its_oxygens_on_Si": 0.25, "share_of_its_oxygens_on_Hf": 0.75}, "V": {"effective_coordination_number": 3.93, "oxygen_bond_angstrom": 1.709, "share_of_its_oxygens_on_Si": 0.0, "share_of_its_oxygens_on_Hf": 0.88}}, "Si_O_Si_bridges": 44, "oxygens_on_one_Si": 8, "O_O_bonds": 0}, "structure_from_the_learned_potentials": {"cell_angstrom": [10.5, 10.5, 30.0], "elements": "Si Si O O O Si O Si Si O O Si O O Si O O O O O O Si O O Si Si Si Si O O O Si O O O O Si O Si O O O O O Si O O O Si O O Si O Si O O Si O O O Si O Si O O O O O Si O Si O Hf O Hf O O O O O O O O O Hf Hf Hf Hf O O O O O O O Hf Hf Hf O O O O O Hf Hf O O O O Hf O Hf O O O Hf O Hf Hf O Hf O O Hf O O O O Hf Hf Hf O Hf O O O O O Hf O Hf O O O Pb V O Pb O V Pb O Pb O O O O O O O O Pb Pb", "tags": "1101001110111000010010110100001001100010000000110111110001011111001110111111111111212121212221121122212222212222121221221212122121211121211112221111111111111111111", "positions_angstrom": [[9.37, 5.996, 11.777], [5.762, 7.554, 9.598], [6.332, 1.3, 5.295], [6.069, 0.532, 12.025], [5.314, 8.679, 8.503], [4.929, 1.329, 6.149], [9.117, 9.415, 11.389], [8.347, 3.336, 10.589], [3.325, 8.52, 13.346], [9.841, 3.925, 7.022], [7.113, 2.878, 11.554], [0.218, 9.769, 11.301], [3.859, 1.908, 11.577], [1.359, 10.039, 5.542], [8.41, 9.022, 7.49], [3.289, 8.158, 5.722], [5.456, 6.79, 6.519], [9.165, 4.486, 11.349], [3.045, 9.826, 7.735], [9.927, 9.384, 7.06], [1.329, 2.707, 11.519], [8.284, 3.799, 7.484], [2.164, 9.028, 14.323], [8.647, 9.129, 14.206], [10.483, 0.13, 6.187], [1.62, 6.961, 11.329], [7.74, 1.018, 6.07], [6.879, 6.454, 7.213], [4.402, 2.863, 6.229], [0.426, 1.409, 7.057], [0.3, 10.36, 12.838], [3.821, 6.833, 6.501], [3.861, 0.31, 5.459], [8.404, 1.105, 13.215], [10.266, 0.456, 15.14], [8.003, 7.577, 6.884], [0.567, 2.962, 7.449], [3.082, 6.84, 7.98], [0.412, 2.037, 10.386], [7.867, 2.301, 7.056], [8.279, 9.181, 9.082], [9.19, 0.723, 5.316], [6.716, 6.516, 8.832], [3.444, 5.372, 5.875], [4.472, 10.071, 8.508], [1.948, 3.514, 6.874], [8.952, 5.473, 16.273], [4.333, 10.421, 10.05], [2.856, 9.693, 6.105], [0.433, 6.236, 12.128], [9.307, 2.037, 10.613], [2.73, 2.788, 12.366], [6.624, 8.192, 10.828], [9.418, 10.487, 13.799], [8.104, 3.951, 9.076], [0.556, 2.949, 9.067], [3.469, 4.04, 6.824], [2.122, 5.928, 10.154], [7.447, 10.14, 6.852], [1.066, 8.444, 10.897], [6.942, 1.721, 12.751], [3.746, 9.854, 12.49], [3.422, 5.839, 9.18], [2.876, 7.292, 12.303], [3.98, 4.497, 8.33], [5.157, 0.792, 7.683], [3.206, 4.288, 12.606], [0.722, 0.429, 10.292], [4.517, 0.439, 11.564], [7.414, 4.981, 6.788], [8.225, 8.419, 10.492], [8.943, 6.975, 10.549], [7.591, 7.358, 20.445], [8.157, 5.373, 20.398], [4.093, 8.94, 20.266], [0.037, 4.328, 18.272], [9.421, 7.934, 21.016], [0.895, 1.829, 18.686], [9.452, 2.921, 20.958], [5.84, 8.166, 21.053], [10.233, 7.718, 16.004], [7.809, 1.585, 19.249], [2.345, 9.629, 24.696], [0.164, 7.042, 18.839], [2.343, 2.945, 23.17], [2.563, 0.359, 18.006], [5.843, 8.194, 23.176], [8.662, 7.208, 14.819], [4.093, 6.79, 22.69], [2.77, 4.772, 18.814], [9.345, 9.625, 24.701], [7.593, 9.312, 22.883], [2.343, 1.568, 24.643], [5.369, 0.282, 20.124], [5.77, 3.018, 20.89], [4.096, 0.279, 24.268], [0.468, 6.127, 17.057], [7.594, 3.458, 20.159], [2.344, 6.819, 24.646], [0.594, 9.312, 22.88], [0.596, 6.791, 22.689], [7.151, 7.03, 18.526], [0.593, 4.062, 22.878], [5.844, 2.945, 23.171], [7.595, 0.278, 24.269], [2.341, 4.377, 24.697], [7.592, 6.792, 22.69], [1.023, 9.545, 18.124], [4.093, 1.541, 22.687], [7.594, 5.528, 24.269], [0.596, 1.54, 22.685], [9.344, 2.944, 23.17], [3.601, 2.17, 18.468], [5.845, 4.373, 24.7], [6.346, 0.264, 17.361], [4.093, 5.529, 24.271], [7.595, 1.54, 22.686], [1.828, 3.333, 17.683], [0.594, 5.528, 24.268], [9.344, 6.815, 24.643], [0.577, 8.689, 20.004], [4.094, 4.063, 22.882], [2.275, 2.779, 21.041], [9.344, 8.194, 23.174], [10.219, 10.399, 20.397], [4.097, 9.315, 22.879], [9.344, 1.564, 24.639], [2.29, 8.254, 20.954], [2.345, 8.195, 23.173], [4.01, 1.919, 20.463], [0.595, 0.279, 24.266], [2.479, 1.956, 13.734], [0.506, 1.624, 20.598], [1.806, 1.654, 16.453], [5.843, 9.623, 24.705], [3.617, 0.111, 15.993], [9.344, 4.375, 24.698], [4.2, 7.04, 19.328], [1.862, 0.486, 14.796], [2.727, 0.275, 20.182], [6.976, 5.737, 17.192], [5.845, 1.563, 24.638], [7.594, 4.063, 22.88], [5.841, 6.814, 24.646], [0.096, 5.337, 20.521], [6.79, 0.237, 19.031], [1.443, 4.577, 16.198], [4.921, 8.664, 16.315], [4.575, 6.557, 10.137], [3.614, 6.076, 18.099], [9.158, 3.199, 16.878], [3.895, 9.389, 18.354], [5.135, 1.942, 16.027], [7.661, 9.364, 19.378], [8.514, 6.302, 13.092], [7.395, 3.954, 18.146], [4.959, 5.492, 17.122], [6.206, 2.296, 14.051], [2.482, 6.925, 17.158], [4.535, 7.772, 14.085], [6.924, 7.025, 15.614], [4.857, 5.674, 12.895], [9.559, 9.67, 17.052]]}, "structure_after_r2SCAN": {"cell_angstrom": [10.5, 10.5, 30.0], "elements": "Si Si O O O Si O Si Si O O Si O O Si O O O O O O Si O O Si Si Si Si O O O Si O O O O Si O Si O O O O O Si O O O Si O O Si O Si O O Si O O O Si O Si O O O O O Si O Si O Hf O Hf O O O O O O O O O Hf Hf Hf Hf O O O O O O O Hf Hf Hf O O O O O Hf Hf O O O O Hf O Hf O O O Hf O Hf Hf O Hf O O Hf O O O O Hf Hf Hf O Hf O O O O O Hf O Hf O O O Pb V O Pb O V Pb O Pb O O O O O O O O Pb Pb", "tags": "1101001110111000010010110100001001100010000000110111110001011111001110111111111111212121212221121122212222212222121221221212122121211121211112221111111111111111111", "positions_angstrom": [[9.374, 6.048, 11.83], [5.767, 7.558, 9.604], [6.332, 1.3, 5.295], [6.03, 0.646, 11.993], [5.314, 8.679, 8.503], [4.929, 1.329, 6.149], [9.085, 9.482, 11.391], [8.33, 3.397, 10.615], [3.264, 8.667, 13.402], [9.841, 3.925, 7.022], [7.075, 2.991, 11.564], [0.18, 9.852, 11.348], [3.784, 1.966, 11.54], [1.359, 10.039, 5.542], [8.41, 9.022, 7.49], [3.289, 8.158, 5.722], [5.456, 6.79, 6.519], [9.158, 4.55, 11.36], [3.045, 9.826, 7.735], [9.927, 9.384, 7.06], [1.285, 2.793, 11.538], [8.284, 3.799, 7.484], [2.083, 9.246, 14.309], [8.567, 9.255, 14.169], [10.483, 0.13, 6.187], [1.619, 7.034, 11.378], [7.74, 1.018, 6.07], [6.879, 6.454, 7.213], [4.402, 2.863, 6.229], [0.426, 1.409, 7.057], [0.205, 10.522, 12.853], [3.821, 6.833, 6.501], [3.861, 0.31, 5.459], [8.312, 1.247, 13.25], [10.152, 0.597, 15.172], [8.003, 7.577, 6.884], [0.567, 2.962, 7.449], [3.082, 6.84, 7.98], [0.389, 2.088, 10.413], [7.867, 2.301, 7.056], [8.279, 9.181, 9.082], [9.19, 0.723, 5.316], [6.716, 6.516, 8.832], [3.444, 5.372, 5.875], [4.472, 10.071, 8.508], [1.948, 3.514, 6.874], [8.806, 5.741, 16.349], [4.314, 10.454, 10.038], [2.856, 9.693, 6.105], [0.443, 6.277, 12.164], [9.287, 2.098, 10.649], [2.703, 2.882, 12.356], [6.622, 8.208, 10.83], [9.328, 10.628, 13.82], [8.104, 3.951, 9.076], [0.556, 2.949, 9.067], [3.469, 4.04, 6.824], [2.125, 6.024, 10.18], [7.447, 10.14, 6.852], [1.046, 8.524, 10.988], [6.855, 1.843, 12.761], [3.745, 9.926, 12.481], [3.419, 5.856, 9.198], [2.858, 7.389, 12.372], [3.98, 4.497, 8.33], [5.157, 0.792, 7.683], [3.199, 4.384, 12.544], [0.705, 0.484, 10.317], [4.481, 0.514, 11.544], [7.414, 4.981, 6.788], [8.222, 8.453, 10.51], [8.955, 7.022, 10.59], [7.367, 7.704, 20.51], [7.927, 5.719, 20.466], [3.874, 9.252, 20.353], [-0.105, 4.635, 18.319], [9.191, 8.28, 21.065], [0.709, 2.134, 18.727], [9.23, 3.278, 21.008], [5.625, 8.52, 21.116], [10.116, 7.945, 16.011], [7.57, 1.933, 19.327], [2.106, 9.983, 24.754], [-0.025, 7.378, 18.885], [2.104, 3.299, 23.229], [2.373, 0.655, 18.08], [5.604, 8.548, 23.234], [8.554, 7.354, 14.847], [3.854, 7.145, 22.748], [2.612, 5.05, 18.871], [9.106, 9.979, 24.759], [7.354, 9.667, 22.942], [2.104, 1.923, 24.701], [5.161, 0.616, 20.176], [5.528, 3.378, 20.953], [3.856, 0.634, 24.326], [0.349, 6.419, 17.134], [7.367, 3.802, 20.252], [2.105, 7.173, 24.704], [0.354, 9.666, 22.938], [0.357, 7.146, 22.747], [6.996, 7.384, 18.564], [0.354, 4.416, 22.936], [5.604, 3.3, 23.229], [7.356, 0.632, 24.327], [2.102, 4.732, 24.755], [7.353, 7.147, 22.748], [0.815, 9.864, 18.183], [3.853, 1.896, 22.745], [7.355, 5.883, 24.327], [0.357, 1.895, 22.743], [9.105, 3.299, 23.228], [3.426, 2.467, 18.507], [5.606, 4.728, 24.758], [6.137, 0.582, 17.409], [3.854, 5.883, 24.33], [7.356, 1.895, 22.744], [1.673, 3.615, 17.714], [0.355, 5.882, 24.326], [9.105, 7.17, 24.702], [0.348, 9.03, 20.072], [3.855, 4.417, 22.941], [2.055, 3.122, 21.092], [9.105, 8.549, 23.233], [10.024, 10.754, 20.445], [3.858, 9.669, 22.937], [9.105, 1.919, 24.697], [2.054, 8.606, 21.019], [2.106, 8.549, 23.232], [3.793, 2.262, 20.529], [0.356, 0.634, 24.325], [2.466, 2.083, 13.749], [0.286, 1.984, 20.647], [1.662, 1.927, 16.477], [5.604, 9.977, 24.763], [3.451, 0.336, 16.06], [9.105, 4.73, 24.756], [4.003, 7.326, 19.45], [1.753, 0.69, 14.855], [2.535, 0.607, 20.239], [6.836, 6.055, 17.269], [5.606, 1.917, 24.696], [7.355, 4.417, 22.939], [5.602, 7.168, 24.704], [-0.119, 5.692, 20.609], [6.576, 0.575, 19.095], [1.317, 4.878, 16.242], [4.784, 8.928, 16.444], [4.58, 6.569, 10.14], [3.463, 6.365, 18.2], [8.984, 3.481, 16.98], [3.702, 9.673, 18.434], [4.961, 2.17, 16.049], [7.451, 9.71, 19.446], [8.516, 6.368, 13.144], [7.236, 4.285, 18.235], [4.821, 5.81, 17.22], [6.063, 2.406, 14.031], [2.342, 7.227, 17.252], [4.428, 7.931, 14.213], [6.806, 7.266, 15.631], [4.76, 5.838, 13.028], [9.369, 9.867, 17.082]]}, "run_times": ["melt and quench of 2 cells with the learned potential PET-MAD, 64 runs (163 atoms): 3,244 to 5,828 s each on 4 vCPUs (AMD EPYC, Intel Xeon).", "r²SCAN relaxation, 127 runs (163 atoms): 108 to 819 s each on 16 vCPUs (AMD EPYC, Intel Xeon).", "HSE06 single point, 4 runs (163 atoms): 756 to 891 s each on 16 vCPUs (AMD EPYC)."]}